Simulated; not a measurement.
{"film": "amorphous In–Ga–Zn oxide (In:Ga:Zn = 2:1:3)", "defect": "an oxygen vacancy", "method": "Plane-wave PAW DFT in VASP 6.6.1, with the potentials In_d, Ga_d_GW, Zn, O and H, at 450 eV, in a periodic amorphous cell of about 72 metal atoms, made self-consistent at the one k-point (¼, ¼, ¼). Each run begins with a rough one in PBEsol, which in a charged cell gives a BRMIX warning, as it starts from neutral atoms. Every run is a single point at a structure that r²SCAN relaxed in our DFT code, in a cell that a learned potential had quenched. A defect's structure is a minimum from a search about one site. It needn't be the lowest there, nor its charge the stable one. The cell has one defect for about 100 O, and a uniform background cancels any charge. Its O are matched to the perfect film's by the least movement, which also names any vacant site, and a distance from the defect is from the nearest of that site and its H. r²SCAN and LAK are meta-GGAs, and HSE06 is a screened hybrid. A hyperfine coupling, as ESR or ENDOR sees it, is between the cell's one unpaired electron and a nucleus, with the atoms at rest, scalar relativity and no spin–orbit coupling. It has an isotropic (Fermi contact) part and a dipolar one, and its principal values include both. The core's polarisation is included for O, and left out for the metals. The nuclear g-factors are 5.586 for ¹H, −0.758 for ¹⁷O, 1.231 for ¹¹⁵In, 1.344 for ⁶⁹Ga and 0.350 for ⁶⁷Zn, from PySCF's table. An atom's spin is that within its own sphere, so the atoms' spins add up to less than one, and H's small sphere holds only about 37% of a neutral H atom's. The spread is the share of the atoms over which the spin lies, by the participation ratio of their spins' sizes. The pattern's standard deviation is that in field of all the ESR lines together, resolved splittings included, from the couplings of all the cell's In, Ga and H, taken as those isotopes, over all directions, at a g of 2 and in a much greater field. It isn't one line's width, and where one nucleus gives most of it, ESR may see separate lines. In, Ga and Zn count as bonded to O within 2.65, 2.35 and 2.5 Å, and to H within 2.45, 2.2 and 2.25, and H to O within 1.3.", "film's_making": "The film is modelled by 7 cubic, periodic and stoichiometric cells of 162 atoms, with no surface and no hydrogen of their own. A learned potential cooled each from a melt, at 10 K/ps from 1,900 to 700 K, at no pressure. 3 more of this film's cells were dropped for beginning to crystallise. r²SCAN relaxed the cells to zero pressure, though a cube keeps a shear stress of about 1 GPa, and aged them: it put a vacancy (neutral, and +2) or a proton at each O, or a hydride beside each metal atom, relaxed, undid that and relaxed again, and kept any form that was over 0.04 eV lower with no O–O or metal–metal bond. A wider search can still find lower ones. A sputtered or ALD film isn't made so, and its structure may differ.", "known_errors": "Such a form is almost never the stable one, and many sites have none. Of about 2,100, 99% lay over the mean of the two neighbouring charges in HSE06, and a neutral H atom by 1.7 to 3.2 eV. In eight small radicals in r²SCAN, each element's largest principal values were on average within 3% of those of PySCF with all electrons. In another, whose spin lies in a p orbital of O, r²SCAN's isotropic part there was 50% too large, and HSE06's 4%. At a Zn with spin in its d shell, the core's term that is left out can exceed the isotropic coupling. In six defects' cells in r²SCAN, four k-points moved the largest isotropic coupling by at most 3%, though in three the gap closed, so a larger cell, which wasn't tried, might not hold the electron so. LAK's and HSE06's values are at r²SCAN's structure, and would differ at their own. No second code has repeated a film.", "lab_check": "Against the largest principal values at ten nuclei, of interstitial Zn in ZnSe, H in CaF₂, muonium in MgO and the radicals ZnH, GaO and InO, HSE06's median miss was 5%, with eight within 30%, which passes our bars of 15% and three quarters. r²SCAN's was 5%, and LAK's 6%. But the only Ga and In among them, in GaO and InO, were 46 and 68% too small in HSE06, 30 and 44% in r²SCAN, and 10 and 12% in LAK. We found no measured coupling of a vacancy, or in a film.", "series": "Hyperfine couplings: oxygen vacancies in amorphous In–Ga–Zn oxide (In:Ga:Zn = 2:1:3)", "cell": {"name": "cell 5, site 154", "atoms_with_no_defect": "In24 Ga12 Zn36 O90", "side_Å": 12.71, "film's_density_g/cm³": 6.06}, "charge": "+1", "metals_about_the_vacant_site_in_the_perfect_film": "In3Zn", "electrons": "one more than O²⁻, OH⁻, H⁻ and H₂ need", "spin's_spread": {"r²SCAN": 0.041, "LAK": 0.037, "HSE06": 0.034}, "atom_with_the_most_spin_in_its_sphere": {"r²SCAN": "In 3", "LAK": "In 3", "HSE06": "In 3"}, "nuclei,_which_are_any_H_and_the_atoms_with_the_most_spin_or_contact_density": [{"nucleus": "¹¹⁵In of atom 3", "neighbours": "O at 2.15, 2.20, 2.20 and 2.30 Å; nearest metal Zn at 2.64 Å", "from_the_defect_Å": 3.83, "in_the_perfect_film": "O at 2.14, 2.15, 2.15, 2.16 and 2.16 Å; nearest metal Zn at 2.83 Å", "moved_from_there_Å": 2.72, "spin_in_s,_p_and_d": {"r²SCAN": "0.150 0.101 0.002", "LAK": "0.163 0.113 -0.002", "HSE06": "0.181 0.104 0.004"}, "isotropic_coupling_MHz": {"r²SCAN": 4747, "LAK": 4999, "HSE06": 5116}, "principal_values_MHz": {"r²SCAN": [4644, 4646, 4952], "LAK": [4885, 4885, 5227], "HSE06": [5003, 5005, 5340]}}, {"nucleus": "⁶⁷Zn of atom 56", "neighbours": "O at 1.90, 1.92 and 1.94 Å; nearest metal In at 2.64 Å", "from_the_defect_Å": 3.81, "in_the_perfect_film": "O at 1.81, 1.85 and 2.02 Å; nearest metal Zn at 2.88 Å", "moved_from_there_Å": 0.13, "spin_in_s,_p_and_d": {"r²SCAN": "0.006 0.033 0.035", "LAK": "0.005 0.035 0.033", "HSE06": "0.008 0.036 0.030"}, "isotropic_coupling_MHz": {"r²SCAN": 21.5, "LAK": 16.9, "HSE06": 30.4}, "principal_values_MHz": {"r²SCAN": [8.0, 15.0, 41.5], "LAK": [2.8, 9.7, 38.2], "HSE06": [17.3, 23.3, 50.5]}}, {"nucleus": "¹⁷O of atom 103", "neighbours_(and_how_many_O_each_metal_has)": "Zn at 1.89 Å (3 O), Zn at 1.91 Å (4 O), Zn at 2.06 Å (4 O), Zn at 2.21 Å (5 O)", "from_the_defect_Å": 5.06, "in_the_perfect_film": "Zn at 1.81 Å (3 O), Zn at 1.85 Å (4 O), Zn at 1.94 Å (4 O)", "moved_from_there_Å": 0.6, "spin_in_s,_p_and_d": {"r²SCAN": "0.003 0.063 0.000", "LAK": "0.003 0.062 0.000", "HSE06": "0.003 0.057 0.000"}, "isotropic_coupling_MHz": {"r²SCAN": -23.4, "HSE06": -21.5}, "principal_values_MHz": {"r²SCAN": [-11.2, -11.4, -47.5], "LAK": [-14.2, -14.5, -48.1], "HSE06": [-10.2, -10.4, -43.8]}}, {"nucleus": "¹⁷O of atom 148", "neighbours_(and_how_many_O_each_metal_has)": "Zn at 1.92 Å (4 O), Zn at 1.93 Å (4 O), Zn at 1.94 Å (3 O), Zn at 2.11 Å (5 O)", "from_the_defect_Å": 5.51, "in_the_perfect_film": "Zn at 1.95 Å (4 O), Zn at 2.02 Å (3 O), Zn at 2.05 Å (4 O), In at 2.16 Å (5 O)", "moved_from_there_Å": 0.78, "spin_in_s,_p_and_d": {"r²SCAN": "0.004 0.053 0.000", "LAK": "0.004 0.054 0.000", "HSE06": "0.004 0.050 0.000"}, "isotropic_coupling_MHz": {"r²SCAN": -35.1, "LAK": -38.0, "HSE06": -35.7}, "principal_values_MHz": {"r²SCAN": [-24.6, -24.7, -56.0], "LAK": [-27.9, -28.1, -57.9], "HSE06": [-25.5, -25.7, -56.0]}}, {"nucleus": "¹¹⁵In of atom 14", "neighbours": "O at 2.03, 2.15, 2.16, 2.16 and 2.30 Å; nearest metal Ga at 3.08 Å", "from_the_defect_Å": 6.15, "in_the_perfect_film": "O at 2.08, 2.09, 2.09 and 2.12 Å; nearest metal In at 3.25 Å", "moved_from_there_Å": 0.55, "spin_in_s,_p_and_d": {"r²SCAN": "0.001 -0.001 0.001", "LAK": "0.001 -0.001 0.001", "HSE06": "0.001 -0.001 0.001"}, "isotropic_coupling_MHz": {"r²SCAN": 38.3, "LAK": 25.3, "HSE06": 28.0}, "principal_values_MHz": {"r²SCAN": [37.5, 38.3, 39.1], "LAK": [24.5, 25.5, 25.9], "HSE06": [27.4, 27.9, 28.9]}}, {"nucleus": "⁶⁷Zn of atom 71", "neighbours": "O at 1.90, 1.92, 1.99 and 2.12 Å; nearest metal Ga at 2.83 Å", "from_the_defect_Å": 6.59, "in_the_perfect_film": "O at 1.95, 1.96, 1.99 and 2.13 Å; nearest metal Ga at 2.80 Å", "moved_from_there_Å": 0.28, "spin_in_s,_p_and_d": {"r²SCAN": "-0.002 -0.001 0.003", "LAK": "-0.002 -0.002 0.004", "HSE06": "-0.001 -0.001 0.003"}, "isotropic_coupling_MHz": {"r²SCAN": -7.2, "LAK": -8.7, "HSE06": -6.4}, "principal_values_MHz": {"r²SCAN": [-6.3, -7.2, -7.9], "LAK": [-7.8, -8.8, -9.5], "HSE06": [-5.6, -6.5, -7.1]}}], "ESR_pattern's_standard_deviation_mT": {"whole": {"r²SCAN": 487.4, "LAK": 513.2, "HSE06": 525.2}, "without_the_nucleus_that_adds_most": {"r²SCAN": 5.0, "LAK": 4.1, "HSE06": 3.7}}, "run_times": ["r²SCAN single point with spin, and hyperfine couplings, in VASP (161 atoms): 2,306 s on 16 vCPUs (AMD EPYC).", "LAK single point with spin, and hyperfine couplings, in VASP (161 atoms): 3,343 s on 16 vCPUs (AMD EPYC).", "HSE06 single point with spin, and hyperfine couplings, in VASP (161 atoms): 4,420 s on 32 vCPUs (AMD EPYC)."]}